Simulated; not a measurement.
{"formula": "YZn11Ga", "space_group": "C2/m", "property": "optical response and colour of a metal", "method": {"name": "r²SCAN", "program": "dft", "known_error": "In our tests on 21 metals, its reflectance near 633 nm missed the measured one by 4 percentage points in the median, but by 19 to 28 in copper, TiN and AuAl₂, and in an earlier test by 38 in VN."}, "notes": ["The spectrum is that of independent particles, without local fields or spin–orbit coupling. The free electrons' damping isn't calculated, but taken as 0.1 eV. The transitions between bands are smeared by 0.1 eV, and their lifetimes, which would smooth peaks and dips, are left out.", "A reflectance is a flat surface's at normal incidence, and the colour is that of its mirror reflection in daylight. They and ε are means over polarisations. The film is free-standing and has that mean ε, and the sunlight is AM1.5G. The sphere is far smaller than the wavelength, and a value for a range is a mean over photon energy.", "The lowest plasmon is taken as the first energy at which ε₁ rises through zero with an ε₂ under 2, or under 5 if that zero is sharp. The strongest peak of energy loss can lie far higher. Over 8 eV ε₁ often grazes zero, so the plasmon can be many eV wide, and another zero could have counted. Its energy hasn't been tested against measurement."], "structure": {"cell": {"a": 5.214, "b": 12.365, "c": 6.696, "beta": 112.91}, "sites": [["Y", "2a", 0, 0, 0], ["Zn", "2c", 0, 0, 0.5], ["Zn", "4e", 0.25, 0.25, 0], ["Zn", "8j", 0.1118, 0.3903, 0.2166], ["Zn", "8j", 0.1665, 0.1789, 0.3538], ["Ga", "2d", 0, 0.5, 0.5]], "relaxed_in": "r²SCAN", "starting_structure": "a calculated one from the Alexandria database"}, "values": {"unscreened_plasma_energy_of_free_electrons_eV": 5.82, "least_unscreened_plasma_energy_over_polarisations_eV": 5.19, "polarisation_of_plasmon_and_onset": "in the direction in which the crystal conducts best", "lowest_plasmon_eV": 12.84, "interband_onset_eV": null, "reflectance_percent": {"450 nm": 73, "550 nm": 71, "633 nm": 68, "650 nm": 67}, "permittivity_at_633_nm": {"ε1": -4.3, "ε2": 46}, "interband_ε2": {"0.5 eV": 53, "0.75 eV": 41, "1 eV": 42, "1.25 eV": 40, "1.5 eV": 43, "2 eV": 45, "3 eV": 18, "5 eV": 4.4}, "plasmonic_quality_−ε1/ε2_at_633_nm": 0.09, "colour_CIELAB": {"L*": 87, "a*": -2, "b*": -2, "C*": 2}, "sunlight_absorbed_by_an_opaque_piece_percent": 31, "daylight_through_a_10_nm_film_percent": 8, "width_of_hyperbolic_range_eV": 0.0, "absorption_of_a_small_sphere_in_water_um2_per_um3": {"400 to 700 nm": 7.3, "700 to 1350 nm": 3.2}, "mean_interband_ε2_from_800_to_2500_nm": 42}, "ground_state": {"method": "r²SCAN", "program": "dft", "energy_above_hull_meV_per_atom": 21, "magnetic_order": "none"}, "notes_on_the_results": {"notes": ["The free electrons' plasma energy is 5.82 eV (6.9 along a, 5.2 perpendicular to the ab plane and 5.2 along b). The plasmon is given for light polarised in the direction in which the crystal conducts best. That polarisation's ε₁ first rises through zero at 1.42 eV, but with an ε₂ of 38 that is too damped to count as a plasmon. The lowest zero that is sharp, or has little loss, is the plasmon at 12.84 eV.", "For light polarised in the direction in which the crystal conducts best, the ε₂ of the transitions between bands is already over 1 at 0.3 eV, the lowest energy that is looked at, so no onset is given. A clear window, in which it stays under 1 just above the plasmon, is looked for only where the plasmon lies under 5 eV.", "At 633 nm, by axis, ε is −11 + 46i at 14° from a, −3.9 + 48i along b and 1.4 + 44i at 37° from c. Depending on the polarisation, the reflectance runs from 65 to 70%, a contrast of 5 points.", "The absorption of a small sphere of it in water has no strong, clear peak between 0.5 and 5 eV, but rises to 62 μm² per μm³ by 5 eV. The sphere's plasmon needs ε₁ near −3.5 and a small ε₂.", "From 0.85 eV to 1.41 eV, ε₁ is negative for one polarisation and positive for another, and that is the widest of several such stretches. But to count as hyperbolic it has to be larger in size than ε₂ in both, and no such range is 0.05 eV wide. Within that stretch it comes nearest at 1.00 eV, where ε is −28 + 42i along a and 8.4 + 44i perpendicular to the ab plane."]}, "run_times": {"this_property": ["r²SCAN single point with independent-particle optics (13 atoms, 375 k-points, 146 bands, k·p interpolation between the k-points): 66 s on 16 vCPUs (AMD EPYC)."]}}